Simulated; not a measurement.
{"formula": "NaNbO3", "space_group": "R3c", "property": "second-order optical susceptibility", "method": {"name": "r²SCAN perturbation theory to third order, for the electrons at low frequency with the ions held", "program": "The DFT code, with our own scripts for the figures over directions", "known_error": "In our tests on 17 crystals with gaps over 1.5 eV in r²SCAN, a main entry was typically 15% from the one measured with infrared light and at worst 3 times it, in NaNO₂, and small entries were far rougher."}, "notes": ["The response has local fields but no excitons, and keeps r²SCAN's own gap, which is about 3.3 eV on its k-mesh, though a mesh can miss the band edges.", "d is half of χ⁽²⁾, in Voigt's notation with x along a and z along c. Symmetry, and Kleinman's at low frequency, gives the entries that aren't listed, and all change sign in the inverted crystal.", "A powder's d is Kurtz and Perry's root mean square over orientations, which ignores phase matching. The largest d is a size, without its sign.", "A direction in square brackets is a lattice vector's.", "The remaining notes are on the crystal's structure and ground state.", "In a wide-gap oxide of Ti, V, Nb, Ta, Mo or W, the gap in r²SCAN is typically 0 to 15% below the measured edge of absorption, by our tests."], "structure": {"cell": {"a": 5.488, "c": 13.77}, "sites": [["Na", "6a", 0, 0, 0], ["Nb", "6a", 0, 0, 0.2396], ["O", "18b", 0.0988, 0.3366, 0.3066]], "relaxed_in": "r²SCAN", "starting_structure": "a measured one from the Crystallography Open Database"}, "values": {"powder_d_pm_per_V": 15.0, "largest_d_with_pump_and_harmonic_polarised_alike_pm_per_V": 19.9, "light_polarised_for_that_d": "along [1 −1 2]", "d_pm_per_V": {"d33": -19.8, "d31": -10.1, "d22": -3.57}, "refractive_indices_for_light_polarised": {"across c": 2.211, "along c": 2.131}, "miller_ratio_pm_per_V": 0.28}, "ground_state": {"method": "r²SCAN", "program": "dft", "energy_above_hull_meV_per_atom": 0, "magnetic_order": "none"}, "notes_on_the_results": {"notes": ["Miller's ratio is the powder's d over the cube of the mean linear susceptibility. The run bounds its own numerical error at 0.02 pm/V in an entry of d."]}, "run_times": {"this_property": ["r²SCAN DFPT Raman tensors and χ⁽²⁾ with their ground state (10 atoms, 3×3×3 k-mesh, 4×4×4 k-mesh for the density and further k-points of its own for the field's response): 25 s on 16 vCPUs (AMD EPYC)."]}}